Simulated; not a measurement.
{"formula": "Hf2RhIrAs2", "space_group": "Pm", "property": "point defect", "of": {"defect": "Te on As's site", "site": ["As", "1b", 0.1244, 0.5, 0.8752]}, "method": {"name": "HSE06 supercell at one k-point, with the atoms held where r²SCAN left them after a search in PBEsol, and corrected for its size", "program": "VASP 6.6.1, with our DFT code for the band gap and the permittivities, and pydefect 0.10.1 for the correction"}, "notes": ["Only the nearest neighbours are listed, so longer bonds may be left out.", "A shallow level's depth isn't the hybrid's own, since the model takes its mass and permittivity from the study in r²SCAN.", "The remaining notes are on the crystal's structure and ground state.", "The ground state's band edges weren't searched for again with spin–orbit coupling, so its gap with that may be too wide. The ground state's two gaps alone don't show whether spin–orbit coupling has inverted the bands."], "caution": "Some of these results are doubtful; see the notes after them.", "values": {"host_band_gap_eV": 0.56, "stable_charges": [1, 0], "transition_levels": [{"charges": "+1/0", "above_valence_band_eV": 0.56, "below_conduction_band_eV": 0.0, "kind": "shallow donor"}]}, "structure": {"cell": {"a": 7.436, "b": 4.293, "c": 14.236, "beta": 100.03}, "sites": [["Hf", "1a", 0, 0, 0], ["Hf", "1a", 0.2478, 0, 0.7499], ["Hf", "1a", 0.4981, 0, 0.5008], ["Hf", "1a", 0.7495, 0, 0.2484], ["Hf", "1b", 0.0023, 0.5, 0.5011], ["Hf", "1b", 0.2491, 0.5, 0.2484], ["Hf", "1b", 0.5, 0.5, 0.0011], ["Hf", "1b", 0.7522, 0.5, 0.7512], ["Rh", "1a", 0.1869, 0, 0.5631], ["Rh", "1a", 0.6876, 0, 0.0611], ["Rh", "1a", 0.9374, 0, 0.8135], ["Rh", "1b", 0.1862, 0.5, 0.0614], ["Ir", "1a", 0.4377, 0, 0.3128], ["Ir", "1b", 0.438, 0.5, 0.8132], ["Ir", "1b", 0.6882, 0.5, 0.5628], ["Ir", "1b", 0.9372, 0.5, 0.3131], ["As", "1a", 0.125, 0, 0.3754], ["As", "1a", 0.3744, 0, 0.124], ["As", "1a", 0.6254, 0, 0.8753], ["As", "1a", 0.8756, 0, 0.6258], ["As", "1b", 0.1244, 0.5, 0.8752], ["As", "1b", 0.3746, 0.5, 0.6255], ["As", "1b", 0.6249, 0.5, 0.3752], ["As", "1b", 0.8745, 0.5, 0.1241]], "relaxed_in": "r²SCAN", "starting_structure": "a calculated one from the Open Quantum Materials Database"}, "ground_state": {"method": "r²SCAN", "program": "our DFT code", "energy_above_hull_meV_per_atom": 0, "magnetic_order": "none"}, "notes_on_the_results": {"notes": ["Charges from +1 to −1 were calculated, in a supercell of 96 atoms whose images lie 11.4 Å apart. There, at one mean-value k-point, away from Γ, VASP relaxed ten defect structures with PBEsol, and then, with r²SCAN, the best at each charge that the defect held. A relaxation stops, often at its first step in the second functional, once it is predicted to gain under 4 meV more in the first or 8 meV in the second, and that gain is counted. One that runs out of steps may have up to 50 meV left. The size correction (after Kumagai and Oba) uses a static permittivity of 20, from our DFT code's perturbation theory with r²SCAN. That functional gives this crystal a direct gap of only 0.24 eV, so the permittivity is a rough one, from a coarse k-mesh that avoids the points of high symmetry. Of three sites it is on the one that is lowest at a charge of +1, by 0.03 and 0.08 eV in PBEsol. Its other charges were started only there, and on another site its levels may differ. Of the eight sites that As has, only three were calculated.", "VASP then ran HSE06 on two of the defect's structures and on the perfect cell, with the atoms held. Those are the states that were stable in r²SCAN or might become so, and the hybrid hasn't tested any other charge. The valence-band top is the perfect cell's highest level, moved by r²SCAN's step from its k-point to the true top, and the gap of 0.6 eV is HSE06's by our DFT code. These values leave out spin–orbit coupling, which narrows the ground state's gap by 0.08 eV.", "As the Fermi level rises through the gap, the defect's charge goes from +1 to 0. (+1/0) is shallow: no deeper state of its electron was found, and a hydrogen-like model with a calculated band mass of 0.12 free-electron masses binds it by under 0.01 eV. No negative state was found to be stable in the gap.", "Counting from the valence-band top, the study from r²SCAN's energies, in the same gap, has (+1/0) shallow, under 0.01 eV from the conduction-band bottom by a hydrogen-like model.", "At a charge of +1, it has 3 Rh at 2.65 Å, 1 Ir at 2.68 Å and 6 Hf at 3.07 to 3.10 Å, where As had 3 Rh at 2.62 Å, 1 Ir at 2.63 Å and 6 Hf at 3.01 to 3.04 Å.", "In HSE06 some of the charge is in a band at a charge of 0, so that state is left out.", "This method can miss carriers that trap themselves on low-spin Co in its oxides, so it may miss one on Ir and Rh here, and a shallow level may in truth be deep. At a charge of −1 the extra electrons spread widely from each of the search's usual starting structures that settled in PBEsol, whose conduction band lies too low. So three distorted starting structures were relaxed again at a k-point where that band lies 0.67 eV higher. None gave a settled structure with those electrons localised in the gap. A DX centre isn't ruled out.", "These further numbers aren't settled. A state at a charge of 0 isn't counted, since some of the charge is in a band. If it is counted, then by HSE06's own states, at +1 and 0, (+1/0) lies 0.51 eV inside the conduction band. The energy of so spread an electron depends on the cell. At its one k-point, the perfect crystal's lowest empty level lies 0.66 eV above the conduction-band bottom, and the electron gains up to 0.07 eV by exchange with itself.", "The remaining notes are on the crystal's structure and ground state.", "In r²SCAN, a gap as narrow as this crystal's is often half the real one, or less."], "on_the_method": {"known_error": "Twenty donors' levels were 0.13 eV from measured ones on average, but the eight deeper than 0.1 eV were 0.3 off and the worst 1.2."}}, "run_times": {"this_property": ["Our DFT code, r²SCAN single point (24 atoms, 24 k-points): 35 s on 4 vCPUs (AMD EPYC).", "Our DFT code, HSE06 single point with band energies, 2 runs (24 atoms, 40 k-points): 13 min (bands at 5 k-points) and 13 min (bands at 2 k-points) on 32 vCPUs (AMD EPYC).", "Our DFT code, r²SCAN single point with band energies (24 atoms, 40 k-points, bands at 4 k-points): 55 s on 4 vCPUs (AMD EPYC).", "Our DFT code, r²SCAN DFPT permittivity and Born charges with their ground state (24 atoms, 18 k-points): 15 min on 16 vCPUs (AMD EPYC).", "Our DFT code, r²SCAN DFPT Γ-point phonons with their ground state (24 atoms, 18 k-points): 3.0 h on 16 vCPUs (AMD EPYC).", "pydefect, finite-size charge corrections, 10 runs: 3 s each on 4 vCPUs (AMD EPYC), summing to 30 s.", "Its runs, timed or not, include those on the perfect crystal, and the semilocal search for the defect's structures."]}}